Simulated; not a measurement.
{"formula": "Zr3IrAl3Si2", "space_group": "P-62m", "property": "orbital make-up of the electronic states", "method": {"name": "r²SCAN, with Löwdin's projections of the states", "program": "our DFT code", "known_error": "In our tests on 61 crystals, our DFT code and VASP agreed within 0.05 eV on a centre and 1 point on a share nine times in ten, but another choice of orbitals often changes a share by 10 to 60% of itself, and typically moves a centre by 0.1 eV, or by 0.3 for an early metal's d and 0.7 for a metal's p."}, "notes": ["Our DFT code projects the states on free atoms' orbitals, made orthogonal by Löwdin's method, and our own script averages over energy, so counts and shares are approximate.", "A shell's centre is the mean energy of the middle 80% of its filled states, over all its element's atoms, and its marks are the means around their 10% and 90% points. Its count includes its share of the bonds, so a formally empty shell has one too.", "Energies are from the Fermi level, and states are counted down to −12 eV, or −17 for Zr 4d, Al 3p and Si 3p. A shell may have gaps between its marks, so its centre is a mean and needn't be a level. Weight in a distant band can pull a mark far out, and the centre too.", "Densities of states are of both spins, and are converged to about 5%, except beside narrow peaks and in dips. Those at the Fermi level are averaged over about 0.1 eV, so beside a steep edge they take in its tail.", "The rest of the states lies in shells that aren't named, such as most elements' outer s, or in no orbital, as between the atoms. Most metals' empty p shells aren't projected on, so their neighbours' counts and shares take in part of that weight.", "These states are calculated without spin–orbit coupling, which would split Ir 5d."], "structure": {"cell": {"a": 6.625, "c": 4.001}, "sites": [["Zr", "3f", 0.4253, 0, 0], ["Ir", "1a", 0, 0, 0], ["Al", "3g", 0.7604, 0, 0.5], ["Si", "2d", "1/3", "2/3", 0.5]], "relaxed_in": "r²SCAN", "starting_structure": "a calculated one from the Alexandria database"}, "values": {"filled_shells": {"Zr 4d": {"electrons_per_atom": 3.2, "centre_eV": -2.59, "lower_mark_eV": -6.4, "upper_mark_eV": -0.3}, "Ir 5d": {"electrons_per_atom": 8.1, "centre_eV": -3.66, "lower_mark_eV": -5.4, "upper_mark_eV": -1.9}, "Al 3p": {"electrons_per_atom": 2.2, "centre_eV": -4.27, "lower_mark_eV": -8.9, "upper_mark_eV": -1.2}, "Si 3p": {"electrons_per_atom": 3.0, "centre_eV": -3.78, "lower_mark_eV": -6.6, "upper_mark_eV": -2.0}}, "states_at_the_fermi_level_per_eV_per_atom": 0.55, "mean_states_per_eV_per_atom_in_ranges_from_the_fermi_level": {"−1.5 to 0 eV": 0.38, "−0.3 to 0 eV": 0.6, "0 to 0.3 eV": 0.6, "0 to 1.5 eV": 0.51}, "shares_at_the_fermi_level_percent": {"Zr 4d": 66, "Al 3p": 12, "Ir 5d": 8, "Si 3p": 5, "the rest": 9}, "states_at_the_fermi_level_per_eV_per_atom_of_its_element": {"Zr 4d": 1.09, "Ir 5d": 0.4, "Al 3p": 0.19, "Si 3p": 0.12}}, "ground_state": {"method": "r²SCAN", "program": "our DFT code", "energy_above_hull_meV_per_atom": 79, "magnetic_order": "none"}, "notes_on_the_results": {"notes": ["Within 1.5 eV of the Fermi level the density of states, per eV and atom and averaged over about 0.1 eV, is highest (0.71) at +0.25 eV. It stays above half of that from −0.53 to +1.28 eV. Within 1.5 eV of the Fermi level it is lowest (0.21) at −0.95 eV."]}, "run_times": {"this_property": ["Our DFT code, r²SCAN single point with density of states (9 atoms, 324 k-points, 2,304-point k-mesh for the density of states): 16 s on 16 vCPUs (AMD EPYC)."]}}